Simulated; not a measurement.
{"formula": "Cs3BiU2S9", "space_group": "P-3m1", "property": "spin–orbit splittings at the band edges", "method": {"name": "r²SCAN with spin–orbit coupling", "program": "dft", "known_error": "In our tests on 11 semiconductors with no atom heavier than tellurium, r²SCAN's split-off energies were typically 5% under the measured ones (in Carrier and Wei, arXiv:cond-mat/0403409), while its gaps are usually too narrow, and its spin splittings have had only one test against measurement (Sakano et al., arXiv:1205.3005)."}, "notes": ["The bands, and so the gap, were made self-consistent with spin–orbit coupling, with no atom moved.", "The crystal has an inversion, which with time reversal keeps every level twofold, so no band's spins are split.", "The remaining notes are on the crystal's structure and ground state.", "The ground state's two gaps alone don't show whether spin–orbit coupling has inverted the bands.", "Without spin–orbit coupling, the gap in r²SCAN+rVV10 of a compound of Pb, Bi or Po can be far wider than the real one, as it is in PbTe and Bi₂Te₃.", "With spin–orbit coupling a gap in r²SCAN+rVV10 is usually too narrow, unless the bands are inverted, so it needn't be nearer the real one than the gap without."], "caution": "Some of these results are doubtful; see the notes after them.", "values": {"r²SCAN_gap_without_the_coupling_eV": 0.75, "r²SCAN_gap_with_the_coupling_eV": 0.42, "valence_top_at": "A", "conduction_bottom_at": "H", "valence_spin_splitting_meV": 0, "valence_spin_splitting_coefficient_α_eV_Å": 0, "conduction_spin_splitting_meV": 0, "conduction_spin_splitting_coefficient_α_eV_Å": 0}, "structure": {"cell": {"a": 7.39, "c": 9.107}, "sites": [["Cs", "1a", 0, 0, 0], ["Cs", "2d", "1/3", "2/3", 0.3374], ["Bi", "1b", 0, 0, 0.5], ["U", "2d", "1/3", "2/3", 0.8349], ["S", "3e", 0.5, 0, 0], ["S", "6i", 0.1732, 0.8268, 0.6807]], "relaxed_in": "r²SCAN+rVV10", "starting_structure": "a calculated one from the Alexandria database"}, "ground_state": {"method": "r²SCAN+rVV10", "program": "dft", "energy_above_hull_meV_per_atom": 38, "magnetic_order": "none"}, "notes_on_the_results": {"notes": ["In so narrow a gap the coupling may have inverted the bands, which this calculation doesn't check.", "Without the coupling, the valence edge at A has three levels within 1.5 meV. With it, the second pair of levels there lies 1.5 meV lower than the first, and the third 46 meV lower. The closest fit to one threefold level has a split-off energy of 46 meV. That doesn't count as a value, since unrelated levels can fit so small an energy by chance.", "Without the coupling, the conduction edge at A has three levels within 16 meV. With it, the second pair of levels there lies 184 meV higher than the first, and the third 222 meV higher. The closest fit to one threefold level has a split-off energy of 203 meV. That doesn't count as a value, since they may be unrelated f levels of U."]}, "run_times": {"this_property": ["r²SCAN single point, 2 runs (15 atoms): 5 s (18 k-points) and 10 s (100 k-points) on 4 vCPUs (AMD EPYC).", "r²SCAN single point with band energies (15 atoms, 72 k-points, bands at 38 k-points): 16 s on 16 vCPUs (Intel Xeon).", "r²SCAN single point with band energies (15 atoms, 72 k-points, bands at 3 k-points): 9 s on 4 vCPUs (AMD EPYC).", "r²SCAN+SOC single point with band energies (15 atoms, 36 k-points, with a search for the band edges over many further k-points): 37 s on 16 vCPUs (Intel Xeon).", "Together these used 16 vCPU-minutes."]}}